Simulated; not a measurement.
{"material": "amorphous Zn₄₀Sn₃₁Al₁₉Ga₁₀ oxide", "family": "amorphous oxide semiconductors", "design": {"base": "Zn", "second": "Al", "second_percent": 19, "third": "Sn", "third_percent": 31, "fourth": "Ga", "fourth_percent": 10}, "nominal_atomic_percent": {"Al": 7.74, "Ga": 4.07, "O": 59.27, "Sn": 12.63, "Zn": 16.29}, "method": "One cell of this glass, which learned potentials quenched from the melt and DFT then relaxed. One cell's values scatter about the glass's. Springs kept the hot anions from pairing. So fast a quench leaves more disorder than a real glass has, and the composition may really crystallise or unmix. VASP then calculated the cells in r²SCAN+rVV10 at one k-point, without spin. A cell counts as relaxed if no force is over 0.15 eV/Å. A learned potential proposes how the ions follow a strain or a field, and directions in which it slides are pinned. That can leave one cell's modulus a fifth too high. The moduli are Voigt's averages, an upper bound. Neighbours are counted within 1.32 times the cation's usual distance to its three nearest anions, and their means are over the cations. The mean bond length averages each kind of bond's median. The formation energy is from the elements' crystals and molecules, whose runs had their own cutoff and k-meshes, with no correction. The electrons' responses are plain r²SCAN's. ε∞ is from our DFT code, by perturbation theory on a 3×3×3 mesh, with the cells as VASP had relaxed them. The ions' part of κ is VASP's, with Born charges from a finite field at one k-point. The spectrum is VASP's, of independent electrons on a 3×3×3 mesh, with the empty bands raised by HSE06's shift. Tauc's line is fitted where α is 30,000 to 200,000 per cm, and no gap is given where it ends well below the cells' lowest transitions. The index is at 633 nm, from our DFT code's ε∞, with that spectrum's dispersion.", "check_against_measurements": {"summary": "Against measurements on dense films and bulk glasses of oxides and oxynitrides, this method's mean error, and its root-mean-square error in a change, were: density 1% low and 5% (45 cases); Young's modulus 18% low and 21% (29 cases); index 1% high and 3% (34 cases); dielectric constant κ 3% low and 37% (76 cases); Tauc gap 13% low and 23% (31 cases, and 1 with no value). Over amorphous materials of all sorts, they were 1% high and 2% for 50 bond lengths, and 1% high and 13% for 53 coordination numbers. No formation energy or thermal conductivity was compared. Those cases had ε∞ from VASP's finite field at one k-point, so the index and κ with our DFT code's ε∞ haven't been compared with measurements.", "properties": {"density": {"bar": "met", "least_change_taken_as_resolved": "12%"}, "Young's modulus": {"bar": "missed, with an error in a change of 21% (23% among films), against a bar of 11% and 64% for predicting no change", "least_change_taken_as_resolved": "26%"}, "refractive index": {"bar": "missed, with an error in a change of 4.1% among films, against a bar of 3.5% and 19% for predicting no change", "least_change_taken_as_resolved": "7%"}, "dielectric constant κ": {"bar": "missed, with an error in a change of 37% (45% among films), against a bar of 15% and 90% for predicting no change", "least_change_taken_as_resolved": "57%"}, "mean bond length": {"bar": "missed, with an error in a change of 2.7% among films, against a bar of 2% and 22% for predicting no change", "least_change_taken_as_resolved": "4%"}, "mean coordination number": {"bar": "missed, with an error in a change of 13% (15% among films), against a bar of 10% and 69% for predicting no change", "least_change_taken_as_resolved": "17%"}}}, "atoms_in_the_cell": {"Al": 8, "Ga": 4, "O": 61, "Sn": 13, "Zn": 17}, "density_g_per_cm3": 5.519, "youngs_modulus_gpa": 127.796, "mean_coordination": 4.81, "mean_bond_length_angstrom": 1.981, "formation_energy_ev_per_atom": -2.003, "static_dielectric_constant": 11.507, "refractive_index": 1.995, "bulk_modulus_gpa": 110.645, "shear_modulus_gpa": 48.87, "electronic_dielectric_constant": 3.831, "hse06_gap_between_levels_at_gamma_ev": 2.68, "failures": [], "structure_from_the_learned_potential": {"cubic_cell_side_angstrom": 10.779, "positions_angstrom": {"Al": [[1.768, 3.043, 9.179], [0.526, 0.01, 10.019], [9.18, 10.751, 8.016], [8.465, 5.284, 8.759], [1.71, 5.268, 0.903], [5.433, 6.355, 5.499], [0.051, 0.712, 5.524], [10.229, 1.083, 2.291]], "Ga": [[8.649, 5.701, 4.735], [5.359, 9.738, 0.874], [6.329, 3.981, 0.311], [3.334, 0.18, 9.631]], "O": [[9.213, 6.749, 8.133], [3.333, 8.871, 7.792], [5.026, 10.772, 5.575], [3.969, 0.269, 0.61], [4.99, 3.206, 10.013], [0.87, 4.937, 6.385], [0.37, 5.615, 2.028], [7.486, 2.853, 10.038], [4.424, 5.473, 6.64], [9.235, 4.82, 10.255], [7.049, 5.676, 5.69], [7.392, 0.562, 7.742], [1.625, 3.774, 0.017], [5.485, 8.17, 5.556], [5.714, 2.889, 7.465], [4.354, 8.405, 10.538], [8.215, 5.173, 2.988], [6.727, 8.456, 0.531], [7.494, 8.107, 3.534], [2.036, 8.359, 2.019], [2.609, 7.657, 4.575], [0.123, 3.146, 8.602], [2.929, 3.674, 8.082], [3.317, 2.656, 2.38], [2.456, 0.099, 3.344], [2.1, 9.645, 10.063], [1.133, 7.535, 8.121], [1.053, 2.121, 5.746], [4.845, 5.88, 3.885], [6.629, 0.258, 10.65], [4.699, 0.354, 8.446], [9.626, 7.133, 5.267], [1.448, 6.745, 10.729], [9.451, 3.985, 4.863], [0.738, 0.633, 1.024], [6.648, 5.494, 8.89], [7.592, 10.477, 4.574], [3.158, 5.487, 1.886], [4.048, 6.138, 9.409], [8.994, 7.515, 0.979], [5.919, 0.084, 2.429], [0.559, 2.505, 2.898], [4.767, 8.651, 2.56], [6.246, 5.77, 0.76], [0.953, 9.976, 5.677], [10.142, 0.319, 3.962], [6.749, 2.575, 4.965], [1.914, 1.328, 9.531], [0.157, 10.229, 8.316], [10.586, 9.166, 0.046], [9.571, 1.317, 6.637], [9.644, 0.924, 9.742], [6.171, 8.183, 8.214], [9.27, 2.503, 1.465], [6.299, 2.913, 1.861], [10.58, 8.599, 3.222], [8.677, 4.027, 7.522], [3.582, 3.167, 4.984], [8.831, 10.716, 1.748], [9.022, 9.443, 6.534], [8.59, 9.314, 9.091]], "Sn": [[6.263, 1.557, 9.067], [0.14, 7.584, 1.431], [2.709, 7.729, 9.462], [1.586, 9.227, 3.969], [5.081, 9.494, 7.141], [9.512, 2.877, 10.206], [8.496, 9.439, 0.285], [3.561, 7.127, 2.903], [5.964, 9.507, 3.989], [9.05, 9.063, 4.511], [4.73, 4.484, 8.39], [5.821, 7.091, 9.989], [10.405, 3.365, 6.594]], "Zn": [[7.715, 1.09, 5.847], [3.986, 4.2, 3.302], [2.693, 4.399, 6.228], [7.98, 8.14, 7.518], [2.154, 2.026, 4.061], [7.438, 1.274, 1.443], [1.753, 2.331, 1.312], [4.934, 2.0, 5.72], [7.52, 6.759, 2.003], [1.517, 9.318, 7.321], [2.347, 10.254, 1.423], [4.722, 1.523, 2.055], [7.129, 3.853, 6.417], [0.008, 6.579, 6.776], [7.25, 3.569, 3.423], [10.125, 4.073, 2.815], [10.314, 8.197, 9.07]]}}, "structure_relaxed_by_dft": {"cubic_cell_side_angstrom": 10.747, "positions_angstrom": {"Al": [[1.75, 3.033, 9.148], [0.516, 0.006, 9.985], [9.143, 10.704, 7.981], [8.443, 5.259, 8.741], [1.7, 5.253, 0.892], [5.417, 6.347, 5.485], [0.052, 0.698, 5.52], [10.193, 1.075, 2.296]], "Ga": [[8.624, 5.708, 4.717], [5.338, 9.71, 0.879], [6.298, 3.972, 0.324], [3.32, 0.186, 9.598]], "O": [[9.188, 6.716, 8.101], [3.336, 8.849, 7.766], [4.993, 10.743, 5.55], [3.96, 0.285, 0.608], [4.959, 3.186, 9.992], [0.867, 4.914, 6.354], [0.384, 5.605, 2.038], [7.466, 2.862, 10.002], [4.412, 5.458, 6.621], [9.227, 4.812, 10.237], [7.036, 5.681, 5.689], [7.354, 0.546, 7.715], [1.588, 3.756, 0.016], [5.473, 8.155, 5.546], [5.694, 2.879, 7.443], [4.327, 8.372, 10.523], [8.207, 5.17, 2.966], [6.709, 8.428, 0.532], [7.468, 8.092, 3.523], [2.04, 8.326, 2.005], [2.628, 7.611, 4.561], [0.107, 3.127, 8.578], [2.912, 3.663, 8.055], [3.301, 2.656, 2.364], [2.465, 0.09, 3.344], [2.09, 9.613, 10.035], [1.135, 7.503, 8.083], [1.062, 2.099, 5.744], [4.857, 5.866, 3.862], [6.627, 0.257, 10.624], [4.691, 0.36, 8.419], [9.623, 7.132, 5.237], [1.429, 6.724, 10.685], [9.416, 3.974, 4.851], [0.726, 0.628, 1.023], [6.631, 5.473, 8.88], [7.564, 10.459, 4.558], [3.165, 5.46, 1.851], [4.028, 6.112, 9.387], [8.962, 7.486, 0.965], [5.908, 0.094, 2.426], [0.55, 2.493, 2.901], [4.752, 8.636, 2.554], [6.197, 5.762, 0.776], [0.924, 9.913, 5.65], [10.098, 0.325, 3.962], [6.734, 2.575, 4.944], [1.888, 1.323, 9.501], [0.153, 10.201, 8.283], [10.551, 9.142, 0.032], [9.536, 1.312, 6.621], [9.598, 0.911, 9.719], [6.148, 8.154, 8.204], [9.225, 2.485, 1.474], [6.269, 2.909, 1.873], [10.554, 8.586, 3.195], [8.647, 4.002, 7.51], [3.584, 3.162, 4.957], [8.805, 10.658, 1.77], [8.979, 9.415, 6.508], [8.555, 9.272, 9.05]], "Sn": [[6.247, 1.557, 9.045], [0.133, 7.563, 1.416], [2.698, 7.704, 9.425], [1.599, 9.177, 3.954], [5.087, 9.481, 7.128], [9.485, 2.867, 10.189], [8.467, 9.426, 0.27], [3.566, 7.094, 2.872], [5.941, 9.492, 3.983], [9.03, 9.058, 4.48], [4.709, 4.467, 8.369], [5.799, 7.071, 9.968], [10.37, 3.347, 6.576]], "Zn": [[7.691, 1.1, 5.827], [4.01, 4.185, 3.277], [2.688, 4.387, 6.194], [7.949, 8.09, 7.476], [2.16, 2.021, 4.049], [7.416, 1.265, 1.471], [1.744, 2.317, 1.311], [4.923, 1.995, 5.697], [7.481, 6.751, 1.997], [1.525, 9.303, 7.3], [2.34, 10.224, 1.414], [4.709, 1.531, 2.038], [7.097, 3.854, 6.401], [0.026, 6.566, 6.736], [7.268, 3.555, 3.409], [10.11, 4.074, 2.83], [10.279, 8.146, 9.035]]}}, "run_times": ["melt and quench on the learned potential PET-MAD-S 1.6, 6 runs (98 to 103 atoms): 7,706 to 10,529 s each on 4 vCPUs (AMD EPYC).", "r²SCAN response to a field in our DFT code, 4 runs (98 to 103 atoms): 24 to 29 s each on one H100."]}